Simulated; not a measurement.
{"property": "formation energy and charge levels of a defect in a 2D semiconductor or insulator", "host": "monolayer WS₂ (2H)", "formula": "WS2", "defect": "Bi on a site of W", "symbol": "Bi_W", "series": ["Atoms on a site of W, in monolayer WS₂, with what is put in changing", "Monolayers with Bi on the site of a cation, with the host changing"], "method": "Plane-wave PAW DFT in our DFT code, on a free-standing monolayer that repeats only in its plane, with no symmetry and no vibrations. r²SCAN+rVV10 made 65 rough relaxations in a cell of 48 sites at one k-point, from different sites, remade bonds, random moves and net spins, and from the lowest neutral shapes among 120 relaxations in the learned potential PET-MAD and in another. r²SCAN+rVV10 relaxed the lowest few at each charge in the main cell of 108 sites at Γ, and HSE06, which has no dispersion here, relaxed the lowest few of those, and each charge's shape at the next. r²SCAN+rVV10 also tried HSE06's lowest. rev-vdW-DF2 relaxed only r²SCAN+rVV10's lowest, or failing that HSE06's. Each of these three functionals has its own lattice, which is held. Forces were brought under 0.025 eV/Å. The charges from −2 to +2 were tried. The screened hybrid is a single point on HSE06's structure. It is r²SCAN with a share of exact exchange that follows the sheet's calculated screening, from 7% at short range to 100% at long range. Spin–orbit coupling is only in the values that name it, which are single points with any moment along the normal. Each listed charge's lowest state in the main cell was tested by our DFT code's search for lower electronic states. A charged cell is corrected to a lone defect by our own form of the dielectric-slab correction (after Komsa and others, Phys. Rev. X 4, 031044), with r²SCAN+rVV10's static polarisabilities and the far atoms' potentials.", "lab_check_and_known_error": "This kind missed its lab check for levels, sites and ionisation energies, and passed it for the type of doping. The levels were measured by tunnelling in Mo and W dichalcogenides on substrates, while these sheets are free, and are themselves uncertain by 0.1 to 0.35 eV. With spin–orbit shifts added, HSE06's one-electron levels missed 21 measured depths by 0.30 eV on average (14% of the gap, against a mark of 10%), mostly by being shallower, and ordered 87% of clearly different pairs rightly. Its charge transition levels missed 12 by 0.29 eV (15%), the screened hybrid's by 0.27 (14%), and both ordered only 55% rightly. HSE06 had the measured type of doping in 24 of 26 cases, and the site, shape or spin in 10 of 14, some of them measured on thicker crystals, and two hosts' ionisation energies missed by 3% on average. Before doubtful measurements were set aside those were 25 of 29, 10 of 15 and, for three hosts, 6%. No formation energy was checked against a measurement. In r²SCAN+rVV10, and mostly in Mo and W dichalcogenides, a cell about twice as large moved formation energies and levels by 0.02 eV on average (under 1% of the mean energy or gap), though a shallow carrier's can move by 0.2. In that functional VASP repeated 49 formation energies to 0.02 eV on average (0.7% of their mean size), and 99 levels to under 0.01 eV (0.3% of the gap). In 59 cases from across this kind, a search with three times the starts found an HSE06 state that was over 0.1 eV lower (4% of a typical gap) at 10 of 195 charges, by up to 0.85 eV, though at none in a Mo or W dichalcogenide.", "definitions": "A defect counts as named while its guests stay near their sites and no other atom leaves its own by most of a bond. Other defects of the same atoms, such as swaps, weren't searched in full. Charge transition levels are thermodynamic, between the lowest shapes and spins found at each charge, and include the weakly screened energy of charging a sheet in vacuum. Of the band gaps, only the screened hybrid's and G₀W₀'s have that energy too, so a level just beyond another method's edge (a negative depth) can be inside a free sheet's gap. The screened hybrid's depths can be a few tenths of an eV too large, as its gap is mostly wider than G₀W₀'s and lacks spin–orbit coupling. A substrate or a dielectric would narrow the gap, and make donors and acceptors shallower. A carrier spreads over the cell if its mean weight on the outer half of the atoms is over 60% of that on all. A charge that is only such a carrier isn't counted, and a method that doesn't hold a charge has no value for its levels. A defect that is positive at mid-gap acts as a donor, and one that is negative as an acceptor, while a neutral one may still be a deep trap. There two charges are given where a level lies within 0.1 eV, and a neutral defect's spread carrier counts as given up. The screening length is 2π times the in-plane polarisability. One-electron levels are Kohn–Sham eigenvalues above that method's valence band, aligned by the far atoms with no charge correction. They're among the ten bands on either side of the last filled one, less those that spread over the cell. Without spin or spin–orbit coupling each holds two electrons. HSE06's solid reservoirs have r²SCAN+rVV10's cells, which are scaled to its own minimum unless they hold layers, chains or molecules. In a limit that is rich in one of the host's elements, the monolayer sets the other's, and no further compound is considered. A method in which the monolayer is unstable against its elements has no such limits. Heights count from the bent sheet, and nearest atoms are in Å from the defect's middle, with z along the normal. Moments are Hirshfeld's. A small v is a vacancy.", "notes": ["Bi_W(+1) ended with other moments in r²SCAN+rVV10 with spin–orbit coupling than it started with.", "In HSE06 the level to the charge +2 lies well inside the valence band, and isn't listed."], "host_values": {"lattice_constants_Å": {"HSE06": [3.159], "r²SCAN+rVV10": [3.17], "rev-vdW-DF2": [3.173]}, "bonds_in_HSE06_Å": {"W–S": [2.4]}, "band_gap_eV": {"HSE06": 2.36, "screened hybrid": 2.93, "r²SCAN+rVV10": 1.97, "rev-vdW-DF2": 1.86, "r²SCAN+rVV10 with spin–orbit coupling": 1.71, "G₀W₀ from r²SCAN, on HSE06's structure": 2.7}, "valence_band_from_the_vacuum_eV": {"HSE06": -6.11, "screened hybrid": -6.43, "r²SCAN+rVV10": -5.95, "rev-vdW-DF2": -5.93, "r²SCAN+rVV10 with spin–orbit coupling": -5.72}, "static_screening_length_in_r²SCAN+rVV10_Å": 37.7, "formation_energy_eV_per_formula_unit": {"HSE06": -2.74, "r²SCAN+rVV10": -2.55, "rev-vdW-DF2": -2.49}}, "formation_energy_when_neutral_eV": {"from solid Bi (R-3m) and bcc W": {"HSE06": 6.95, "r²SCAN+rVV10": 6.46, "rev-vdW-DF2": 6.22}, "on the two limits": "They are lower bounds, since a guest's own compounds with the host's elements may form first, which can raise them by several eV.", "W-rich, with Bi from solid Bi (R-3m)": {"HSE06": 6.95, "r²SCAN+rVV10": 6.46, "rev-vdW-DF2": 6.22}, "S-rich, with Bi from solid Bi (R-3m)": {"HSE06": 4.21, "r²SCAN+rVV10": 3.91, "rev-vdW-DF2": 3.73}}, "charge_with_the_Fermi_level_at_mid_gap": {"HSE06": "0 or -1", "screened hybrid": "0 or -1", "r²SCAN+rVV10": "0 or -1", "rev-vdW-DF2": "0 or -1"}, "charges_stable_within_the_gap": {"HSE06": [1, 0, -1], "screened hybrid": [1, 0, -1, -2]}, "charge_transition_levels": [{"transition": "(+1/0)", "from_the_vacuum_eV": {"HSE06": -5.94, "screened hybrid": -5.94, "r²SCAN+rVV10": -5.92, "rev-vdW-DF2": -5.97, "r²SCAN+rVV10 with spin–orbit coupling": -5.84}, "above_the_valence_band_eV": {"HSE06": 0.18, "screened hybrid": 0.49, "r²SCAN+rVV10": 0.04, "rev-vdW-DF2": -0.04, "r²SCAN+rVV10 with spin–orbit coupling": -0.11}, "below_the_conduction_band_eV": {"HSE06": 2.18, "screened hybrid": 2.44, "r²SCAN+rVV10": 1.94, "rev-vdW-DF2": 1.91, "r²SCAN+rVV10 with spin–orbit coupling": 1.82}}, {"transition": "(0/-1)", "from_the_vacuum_eV": {"HSE06": -4.96, "screened hybrid": -4.98, "r²SCAN+rVV10": -4.99, "rev-vdW-DF2": -5.06, "r²SCAN+rVV10 with spin–orbit coupling": -4.93}, "above_the_valence_band_eV": {"HSE06": 1.15, "screened hybrid": 1.45, "r²SCAN+rVV10": 0.96, "rev-vdW-DF2": 0.87, "r²SCAN+rVV10 with spin–orbit coupling": 0.79}, "below_the_conduction_band_eV": {"HSE06": 1.21, "screened hybrid": 1.48, "r²SCAN+rVV10": 1.01, "rev-vdW-DF2": 1.0, "r²SCAN+rVV10 with spin–orbit coupling": 0.92}}, {"transition": "(-1/-2)", "from_the_vacuum_eV": {"HSE06": -3.63, "screened hybrid": -3.66, "r²SCAN+rVV10": -3.63, "rev-vdW-DF2": -3.69, "r²SCAN+rVV10 with spin–orbit coupling": -3.62}, "above_the_valence_band_eV": {"HSE06": 2.48, "screened hybrid": 2.77, "r²SCAN+rVV10": 2.32, "rev-vdW-DF2": 2.24, "r²SCAN+rVV10 with spin–orbit coupling": 2.1}, "below_the_conduction_band_eV": {"HSE06": -0.12, "screened hybrid": 0.16, "r²SCAN+rVV10": -0.35, "rev-vdW-DF2": -0.38, "r²SCAN+rVV10 with spin–orbit coupling": -0.39}}], "agreement_of_the_methods": "HSE06, r²SCAN+rVV10 and rev-vdW-DF2 agree on the sign of the formation energy from the elements, and span 0.73 eV, or 11% of the largest. HSE06, screened hybrid, r²SCAN+rVV10 and rev-vdW-DF2 agree on its charge at mid-gap, though a level lies close to there. From the vacuum, the 4 functionals' (+1/0) levels span 0.05 eV, or 2% of HSE06's gap. From the vacuum, the 4 functionals' (0/-1) levels span 0.10 eV, or 4% of HSE06's gap. From the vacuum, the 4 functionals' (-1/-2) levels span 0.06 eV, or 3% of HSE06's gap.", "states": [{"charge": 1, "method": "HSE06", "net_spin_μB": 2, "structure": "One Bi lies on a site of W, with 6 S at 2.65 Å and 6 W at 3.31 Å.", "largest_moments_μB": ["W 0.24", "W 0.23", "W 0.23", "W 0.23", "W 0.23", "W 0.22", "Bi 0.07"], "Bader_charges_e": ["Bi +1.32"], "one_electron_levels_in_the_gap_eV": {"HSE06": ["0.14 (×2): up, filled, 63% on W, 35% on S", "1.01: up, empty, 63% on S, 32% on W, 6% on Bi", "1.91: up, empty, 71% on W, 28% on S", "0.77 (×2): down, empty, 58% on W, 38% on S", "1.45: down, empty, 52% on S, 44% on W"], "r²SCAN+rVV10 with spin–orbit coupling": ["0.02 (×2): filled", "0.26 (×2): empty", "0.72 (×2): empty", "1.57 (×2): empty"]}, "charge_correction_eV": 0.78, "nearest_atoms": ["Bi 0.00 0.00 0.00", "S -0.01 2.12 1.59", "S 0.00 2.12 -1.59", "S -1.84 -1.05 1.59", "S 1.83 -1.05 1.59", "S 1.83 -1.06 -1.59", "S -1.84 -1.05 -1.59", "W 1.71 -2.84 0.00", "W 3.31 -0.06 0.00", "W -1.71 -2.84 0.00", "W 1.60 2.90 0.00", "W -1.61 2.91 0.00", "W -3.32 -0.06 0.00"], "next_states_found": [{"higher_by_eV": {"HSE06": 0.07}, "net_spin_μB": 0, "structure": "One Bi lies 0.13 Å sideways from a site of W, with 6 S at 2.62 (×4) and 2.75 (×2) Å and 6 W at 3.17 (×2), 3.33 (×2) and 3.45 (×2) Å."}]}, {"charge": 0, "method": "HSE06", "net_spin_μB": 1, "structure": "One Bi lies 0.10 Å sideways from a site of W, with 6 S at 2.62 (×4) and 2.71 (×2) Å and 6 W at 3.20 (×2), 3.32 (×2) and 3.40 (×2) Å.", "largest_moments_μB": ["W 0.26", "W 0.26", "W 0.12", "W 0.12"], "Bader_charges_e": ["Bi +1.31"], "one_electron_levels_in_the_gap_eV": {"HSE06": ["0.32 (×2): up, filled, 60% on W, 36% on S", "1.23: up, empty, 61% on S, 34% on W, 5% on Bi", "2.15: up, empty, 69% on W, 30% on S", "0.00: down, filled, 48% on S, 43% on W, 9% on Bi", "0.32: down, filled, 58% on W, 38% on S", "0.98: down, empty, 58% on W, 38% on S", "1.49: down, empty, 53% on S, 43% on W"], "r²SCAN+rVV10 with spin–orbit coupling": ["0.00: filled", "0.12: filled", "0.24: filled", "0.45: empty", "0.73: empty", "0.89: empty", "1.58: empty"]}, "nearest_atoms": ["Bi 0.00 0.00 0.00", "S 1.85 -0.94 1.60", "S 1.85 -0.94 -1.60", "S -1.85 -0.94 1.60", "S -1.85 -0.94 -1.60", "S 0.00 2.20 1.58", "S 0.00 2.20 -1.58", "W 1.65 -2.74 0.00", "W -1.66 -2.74 0.00", "W -1.60 3.00 0.00", "W 1.59 3.00 0.00", "W 3.32 0.02 0.00", "W -3.32 0.02 0.00"], "next_states_found": [{"higher_by_eV": {"HSE06": 0.27}, "net_spin_μB": 3, "structure": "One Bi lies on a site of W, with 6 S at 2.67 Å and 6 W at 3.30 Å."}]}, {"charge": -1, "method": "HSE06", "net_spin_μB": 0, "structure": "One Bi lies on a site of W, with 6 S at 2.64 Å and 6 W at 3.30 Å.", "Bader_charges_e": ["Bi +1.34"], "one_electron_levels_in_the_gap_eV": {"HSE06": ["0.08: up, filled, 47% on W, 44% on S, 9% on Bi", "0.58 (×2): up, filled, 58% on W, 39% on S", "1.46: up, empty, 58% on S, 37% on W, 5% on Bi", "0.08: down, filled, 47% on W, 44% on S, 9% on Bi", "0.58 (×2): down, filled, 58% on W, 38% on S", "1.46: down, empty, 58% on S, 37% on W, 5% on Bi"], "r²SCAN+rVV10 with spin–orbit coupling": ["0.22 (×2): filled", "0.43 (×2): filled", "0.93 (×2): empty"]}, "charge_correction_eV": 0.77, "nearest_atoms": ["Bi 0.00 0.00 0.00", "S 0.00 2.11 1.59", "S 0.00 2.11 -1.59", "S 1.83 -1.06 1.59", "S 1.83 -1.06 -1.59", "S -1.83 -1.06 1.59", "S -1.83 -1.06 -1.59", "W -1.61 2.88 0.00", "W 1.69 -2.83 0.00", "W 1.61 2.88 0.00", "W -1.69 -2.83 0.00", "W 3.30 -0.05 0.00", "W -3.30 -0.05 0.00"], "next_states_found": [{"higher_by_eV": {"HSE06": 0.3}, "net_spin_μB": 2, "structure": "One Bi lies 0.08 Å sideways from a site of W, with 6 S at 2.65 (×4) and 2.72 (×2) Å and 6 W at 3.20 (×2), 3.30 (×2) and 3.36 (×2) Å."}]}, {"charge": -2, "method": "HSE06", "net_spin_μB": 1, "structure": "One Bi lies on a site of W, with 6 S at 2.66 Å and 6 W at 3.28 (×3) and 3.29 (×3) Å.", "largest_moments_μB": ["S 0.09", "S 0.09", "S 0.09", "S 0.09", "S 0.08", "S 0.08", "W 0.07"], "Bader_charges_e": ["Bi +1.34"], "one_electron_levels_in_the_gap_eV": {"HSE06": ["0.27: up, filled, 46% on W, 45% on S, 10% on Bi", "0.61 (×2): up, filled, 57% on W, 40% on S", "1.16: up, filled, 57% on S, 39% on W", "0.37: down, filled, 47% on W, 43% on S, 10% on Bi", "0.84 (×2): down, filled, 56% on W, 40% on S", "1.70: down, empty, 59% on S, 36% on W, 5% on Bi"], "r²SCAN+rVV10 with spin–orbit coupling": ["0.10: filled", "0.18: filled", "0.33: filled", "0.49: filled", "0.52: filled", "0.67: filled", "0.94: filled", "1.17: empty"]}, "charge_correction_eV": 3.16, "nearest_atoms": ["Bi 0.00 0.00 0.00", "S 1.82 -1.05 1.63", "S 1.82 -1.05 -1.63", "S -1.83 -1.05 1.63", "S -1.83 -1.05 -1.63", "S -0.01 2.11 1.63", "S -0.01 2.11 -1.63", "W 3.27 -0.03 0.00", "W 1.66 -2.82 0.00", "W 1.60 2.86 0.00", "W -1.68 -2.82 0.00", "W -1.62 2.87 0.00", "W -3.29 -0.03 0.00"]}], "run_times": ["r²SCAN+rVV10 single point in our DFT code (48 atoms): 13 s on 4 vCPUs (AMD EPYC).", "r²SCAN+rVV10 rough relaxations of the search, up to eight in turn, in our DFT code, 16 runs (48 atoms): 65 to 1,263 s each on 4 vCPUs (AMD EPYC, Intel Xeon).", "relaxations with a learned potential, and not DFT (48 atoms): 13 s on one shared H100.", "relaxations with the learned potential PET-MAD, and not DFT (48 atoms): 74 s on 16 vCPUs (Intel Xeon).", "r²SCAN+rVV10 single point in our DFT code, 7 runs (108 atoms): 21 to 146 s each on 16 vCPUs (AMD EPYC, Intel Xeon).", "r²SCAN+rVV10 relaxation in our DFT code, 9 runs (108 atoms): 48 to 278 s each on 16 vCPUs (AMD EPYC, Intel Xeon).", "HSE06 single point in our DFT code (108 atoms): 15 s on one H200.", "HSE06 relaxation in our DFT code, 6 runs (108 atoms): 136 to 472 s each on 16 vCPUs (AMD EPYC, AMD EPYC 9755, Intel Xeon).", "HSE06 relaxation in our DFT code, 5 runs (108 atoms): 16 to 27 s each on one H100.", "HSE06 search for a lower electronic state in our DFT code, 6 runs (108 atoms): 38 to 62 s each on one H100.", "r²SCAN+rVV10 search for a lower electronic state in our DFT code, 6 runs (108 atoms): 178 to 501 s each on 16 vCPUs (AMD EPYC, Intel Xeon).", "screened hybrid single point in our DFT code (108 atoms): 20 s on one H200.", "screened hybrid single point with a search for a lower electronic state in our DFT code, 5 runs (108 atoms): 47 to 83 s each on one H100.", "rev-vdW-DF2 single point in our DFT code (108 atoms): 19 s on 16 vCPUs (AMD EPYC).", "rev-vdW-DF2 relaxation with a search for a lower electronic state in our DFT code, 5 runs (108 atoms): 55 to 399 s each on 16 vCPUs (AMD EPYC, Intel Xeon).", "r²SCAN+rVV10 spin–orbit single point in our DFT code (108 atoms): 9 s on one H200.", "r²SCAN+rVV10 spin–orbit single point with a search for a lower electronic state in our DFT code, 5 runs (108 atoms): 23 to 91 s each on one H100."]}